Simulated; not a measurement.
{"formula": "CaLaSn", "space_group": "I4/mmm", "property": "phonon-limited electrical resistivity", "method": {"name": "An attempt at harmonic phonons and their coupling to the electrons by linear response in PBEsol, with spin–orbit coupling, and then at the Boltzmann equation, whose result our own script scales to the converged plasma energy", "program": "dft"}, "notes": ["The second relaxation has no spin–orbit coupling.", "It's in PBEsol since we don't run r²SCAN's linear response with spin–orbit coupling."], "caution": "Some of these results are doubtful; see the notes after them.", "structure": {"cell": {"a": 4.79, "c": 17.477}, "sites": [["Ca", "4c", 0, 0.5, 0], ["La", "4e", 0, 0, 0.1743], ["Sn", "4e", 0, 0, 0.3637]], "relaxed_in": "r²SCAN", "starting_structure": "a guess, made by putting other elements into another crystal's structure, and relaxing or resizing it with learned potentials"}, "values": {"resistivity_300K_microohm_cm": null}, "ground_state": {"method": "r²SCAN", "program": "dft", "energy_above_hull_meV_per_atom": 0, "magnetic_order": "none"}, "notes_on_the_results": {"notes": ["No value is given. It is a semimetal or a poor metal, with a plasma energy of 1.0 eV in PBEsol, whose few carriers depend too much on the functional and the mesh.", "The run's numbers follow all the same. They may be far off.", "The DFT code relaxed the crystal again in PBEsol, where its volume is 4.4% smaller. Linear response gave its harmonic phonons and their coupling to the electrons, with spin–orbit coupling, on a mesh that stands for a supercell 13 Å wide. The electrons' smearing of 0.4 eV, with which the phonons were calculated, can hide a weak charge-density wave. For the sums over the Fermi surface, the phonons and their coupling were interpolated onto a much denser mesh.", "By the Boltzmann equation, phonons give a perfect crystal 156 μΩ cm at 300 K, as the inverse of its mean conductivity. It is 164 in the plane of a and b, and 143 along c.", "Carriers, in PBEsol: a plasma energy of 0.97 eV, 0.29 states per eV per atom at the Fermi level, and a root mean square speed of 0.20 × 10⁶ m/s. The plasma energy is a root mean square over directions. It is 0.952 in the plane of a and b, and 1.02 along c.", "Scattering: λ = 0.11, and λ_tr = 0.13 with each collision counted by how much it turns the current. Half of λ_tr comes from phonons under 10.3 meV. The lifetime, by Drude's formula, is 33.0 fs.", "In μΩ cm, the resistivity is 1207 λ_tr over the square of the plasma energy in eV, times 0.98 for how fully 300 K excites the phonons, and times 0.95 for the rest: the current favours the states that scatter least, and the bands change within kT of the Fermi level. With only the temperature and the phonons' excitation changed, as in Ziman's formula, it rises by 0.345% per K at 300 K, and falls to 32.3 μΩ cm at 77 K, where that formula errs high. Half of the resistivity at 77 K comes from phonons under 9.5 meV.", "The mean free path, weighted by the current, is 7.94 nm. A square wire 8 nm wide along c, the best of three directions at right angles, would have 232 μΩ cm, if its walls scatter every electron diffusely. Wires in other directions may differ: in our two tests on cubic metals, they gave up to 7% more in NiAl, and about twice as much in ReO₃.", "By Drude's formula, the resistivity is scaled from the plasma energy on the Fermi surface's mesh to the converged one. The mean free path isn't scaled, and its change with the mesh isn't given. With an eighth of the points on the mesh for the Fermi surface, the resistivity comes out 1% lower, and the wire's differs by under 1%. The density of states on the mesh for the Fermi surface is 5% above the converged one, so λ is probably about as much too high. The figure that is given for the states at the Fermi level is the converged one, and not the mesh's. The phonons' own mesh wasn't refined. The phonons were calculated directly at none of the wavevectors that would double the primitive cell, so an instability there could be missed."], "on_the_method": {"known_error": "In our tests on 16 heavy metals it gave 0.6 to 1.3 times the measured resistivities, and typically 0.85 times. Those runs had passed the checks that this one failed."}}, "run_times": {"this_property": ["PBEsol single point, 2 runs (6 atoms): 9 s (75 k-points) and 16 s (512 k-points) on 4 vCPUs (Intel Xeon).", "PBEsol relaxation (6 atoms, 243 k-points, 5 steps): 25 s on 4 vCPUs (Intel Xeon).", "PBEsol+SOC DFPT electron–phonon coupling with its ground state, Boltzmann resistivity and Eliashberg equations (6 atoms, 243 k-points, 9-point q-mesh, 1,944-point fine k- and q-mesh): 60 min on 60 vCPUs (Intel Xeon).", "Together these used 60 vCPU-hours."]}}